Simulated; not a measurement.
{"formula": "Hf2Zr3TiN6", "space_group": "C2/m", "property": "band gap", "method": {"name": "HSE06, without phonons or spin–orbit coupling", "program": "dft", "known_error": "In our tests HSE06 closed several narrow gaps, of up to 0.3 eV, and an optical one of 0.75 eV. A zero can also be false where the real crystal has a lower symmetry."}, "notes": ["The calculation keeps the crystal's symmetry, so it could miss a gap that needs orbitals or charges to order, or atoms to pair."], "structure": {"cell": {"a": 5.522, "b": 9.568, "c": 5.546, "beta": 109.34}, "sites": [["Hf", "4g", 0, 0.1661, 0], ["Zr", "2c", 0, 0, 0.5], ["Zr", "4h", 0, 0.3359, 0.5], ["Ti", "2b", 0, 0.5, 0], ["N", "4i", 0.2479, 0, 0.2388], ["N", "8j", 0.2451, 0.3342, 0.2384]], "relaxed_in": "r²SCAN", "starting_structure": "a calculated one from the Alexandria database"}, "values": {"band_gap_eV": 0.0}, "ground_state": {"method": "r²SCAN", "program": "dft", "energy_above_hull_meV_per_atom": 57, "band_gap_eV": 0.0, "band_gap_with_spin_orbit_eV": 0.0, "magnetic_order": "none"}, "run_times": {"this_property": ["HSE06 single point with band energies (12 atoms, 5×5×5 k-mesh, bands at 14 k-points): 44 s on 16 vCPUs (AMD EPYC).", "HSE06 single point (12 atoms, 5×5×5 k-mesh): 26 s on 16 vCPUs (AMD EPYC).", "Together these used 19 vCPU-minutes."]}}